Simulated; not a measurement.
{"formula": "Gd(SeO3)Cl", "space_group": "Pnma", "property": "dielectric response", "method": {"name": "r²SCAN finite displacements for the vibrations and the Born charges, by forces and Berry phases, and HSE06 perturbation theory for the electronic permittivity, at 0 K, in its magnetic order", "program": "dft", "known_error": "In our tests of this method on magnetic insulators in which HSE06 gave a value, most of them with a U, the electronic permittivity was typically 5% from the measured one (12 crystals, whose mean errors reached 10%), and the static one typically 7% (15, many measured at room temperature, whose mean errors reached 21%)."}, "notes": ["Perturbation theory here doesn't take r²SCAN with spin, so the electronic permittivity is HSE06's, on the same structure.", "The indices and the reflectance, at normal incidence, hold well below the gap and above the vibrations, and the polarisability is by Clausius and Mossotti's relation. A single permittivity is a mean over directions, and the single index and the reflectance follow from the mean electronic permittivity. The principal indices are listed lowest first, and the birefringence is their spread.", "Tensors have x along a and y in the plane of a and b, and a Born tensor is that of the atom at its site's listed position, with a row for each direction of the field. An element's sites are numbered in the structure's order.", "The listed frequencies are harmonic, at Γ and transverse, with each degenerate set given once. Stability away from Γ wasn't calculated.", "The remaining notes are on the crystal's structure and ground state.", "The gap in r²SCAN is typically 20 to 30% too narrow, by our tests.", "r²SCAN can choose the wrong magnetic order, or give one to a crystal that really has none."], "caution": "The crystal's structure or ground state is in some doubt; see the notes after the results.", "structure": {"cell": {"a": 7.345, "b": 7.043, "c": 8.9}, "sites": [["Gd", "4c", 0.1072, 0.25, 0.0389], ["Se", "4c", 0.2122, 0.25, 0.6318], ["Cl", "4c", 0.4416, 0.25, 0.1828], ["O", "4c", 0.2514, 0.25, 0.817], ["O", "8d", 0.1425, 0.5745, 0.0693]], "relaxed_in": "r²SCAN", "starting_structure": "a calculated one from the Materials Project"}, "values": {"static_permittivity": 8.65, "electronic_permittivity": 3.09, "ionic_permittivity": 5.56, "refractive_index": 1.76, "principal_refractive_indices": [1.71, 1.75, 1.809], "birefringence": 0.099, "reflectance_below_the_gap": 0.075, "electronic_polarisability_Å3_per_formula_unit": 11.3, "static_permittivity_tensor": [[7.75, 0, 0], [0, 9.05, 0], [0, 0, 9.14]], "electronic_permittivity_tensor": [[2.93, 0, 0], [0, 3.06, 0], [0, 0, 3.27]], "born_charges_e": [{"site": "Gd", "mean": 4.2, "tensor": [[3.85, 0, -0.26], [0, 4.29, 0], [-0.01, 0, 4.46]]}, {"site": "Se", "mean": 2.91, "tensor": [[2.22, 0, -0.81], [0, 3.01, 0], [-0.59, 0, 3.51]]}, {"site": "Cl", "mean": -1.3, "tensor": [[-1.51, 0, -0.61], [0, -0.76, 0], [-0.64, 0, -1.62]]}, {"site": "O1", "mean": -1.89, "tensor": [[-1.09, 0, 1.07], [0, -0.79, 0], [0.15, 0, -3.78]]}, {"site": "O2", "mean": -1.96, "tensor": [[-1.74, -0.24, -0.41], [-0.8, -2.87, -0.34], [-0.87, -0.55, -1.28]]}], "infrared_active_frequencies_cm-1": [63, 64, 79, 93, 105, 106, 136, 152, 154, 197, 204, 208, 217, 229, 245, 286, 337, 426, 430, 502, 516, 643, 719, 770, 851, 861], "permittivity_that_each_adds": [0.28, 0.08, 0.62, 0.84, 0.03, 0.04, 0.11, 0.0, 0.37, 0.42, 0.54, 0.66, 0.0, 0.25, 0.01, 0.27, 0.06, 0.12, 0.01, 0.12, 0.03, 0.38, 0.24, 0.04, 0.0, 0.06], "other_optical_frequencies_cm-1": [38, 55, 59, 65, 66, 74, 81, 89, 93, 102, 103, 106, 115, 127, 138, 141, 147, 173, 173, 180, 188, 191, 219, 224, 225, 240, 274, 284, 288, 324, 338, 339, 415, 431, 482, 501, 643, 689, 692, 747, 818, 863, 867], "highest_polar_longitudinal_frequency_cm-1": 901}, "ground_state": {"method": "r²SCAN", "program": "dft", "energy_above_hull_meV_per_atom": 0, "magnetic_order": "antiferromagnetic", "kind_of_order_is_decided_in_this_method": false}, "notes_on_the_results": {"notes": ["Of the 5.56 that the ions add to the mean permittivity, 0.84 comes from the vibration at 93 cm⁻¹ (kinetic energy 53% O and 36% Cl), 0.66 from that at 208 cm⁻¹ (36% Gd, 26% Se, 24% Cl and 14% O) and 0.62 from that at 79 cm⁻¹ (40% Se, 26% Gd, 21% Cl and 14% O). The lowest vibration that adds 0.1 or more is at 63 cm⁻¹ (50% Gd, 23% Se, 16% O and 12% Cl), and adds 0.28. The polar vibrations' mean frequency, weighted by what each adds and taken over inverse squares, is 123 cm⁻¹.", "The lowest optical vibration's kinetic energy is 44% Gd, 36% Se and 14% O, and the highest one's 89% O and 11% Se.", "The structure's symmetry forbids piezoelectricity.", "For comparison, the crystal was relaxed again and calculated wholly in PBEsol. Its volume there is 2.4% smaller. Its gap on the k-mesh is then 3.21 eV. That gives a mean electronic permittivity of 3.61 and a static one of 9.88, with the lowest vibration at 31 cm⁻¹. That relaxation, and any run in PBEsol with phonons or Berry phases, count in this record's times, but not in its values.", "The remaining notes are on the crystal's structure and ground state.", "The magnetic order is undecided, since the lowest states are too close to rank with confidence."]}, "run_times": {"this_property": ["r²SCAN finite-difference Γ-point phonons with their ground state (24 atoms, 24 k-points, spin-polarised): 11 min on 16 vCPUs (AMD EPYC).", "r²SCAN single point with Berry-phase polarisation, 23 runs (24 atoms, 36 k-points, spin-polarised): 19 to 33 s each on 16 vCPUs (AMD EPYC), summing to 10 min.", "HSE06 single point (24 atoms, 8 k-points, spin-polarised): 41 s on 16 vCPUs (AMD EPYC).", "HSE06 DFPT permittivity and Born charges with their ground state (24 atoms, 8 k-points, further k-points of its own for the field's response, spin-polarised): 9.5 min on 32 vCPUs (AMD EPYC).", "PBEsol single point (24 atoms, 24 k-points, spin-polarised): 23 s on 4 vCPUs (AMD EPYC).", "PBEsol single point (24 atoms, 96 k-points, spin-polarised): 20 s on 16 vCPUs (AMD EPYC).", "PBEsol relaxation (24 atoms, 24 k-points, spin-polarised, 7 steps): 26 s on 16 vCPUs (AMD EPYC).", "PBEsol single point with band energies, 3 runs (24 atoms, 96 k-points, spin-polarised): from 22 s (bands at 17 k-points) to 38 s (bands at 69 k-points) on 16 vCPUs (AMD EPYC), summing to 90 s.", "PBEsol DFPT Γ-point phonons, permittivity and Born charges with their ground state (24 atoms, 24 k-points, further k-points of its own for the field's response, spin-polarised): 3.1 min on 16 vCPUs (AMD EPYC).", "Together these used 12 vCPU-hours."]}}